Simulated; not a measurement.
{"series": "The ions of Ir(O2CH)ₙ, in the gas", "what_changes": "the number of O2CH ligands, n", "about": "These values are gathered from the members' own records, and the series may have further members that aren't given here. A pair of members is compared in the methods that have both. The methods disagree on it if two put it in opposite orders, each by more than any stated margin, and it's otherwise too close to tell if one is within that margin. Signs are counted likewise. A percentage is null where the mean size is within the margin. Agreement between methods doesn't show that they're right.", "quantities": [{"quantity": "the vertical ionisation energy, in eV", "methods_and_checks": ["Single points in PySCF, in a triple-zeta basis with diffuse functions (quadruple zeta for CCSD(T)), on ωB97X-D3(BJ) structures, with a shared spin–orbit shift and, unless the value is vertical, zero-point energy. A member may never have been made. The check that follows covers only the members that are marked as within it. On 24 measured vertical ionisation energies of transition metals' compounds (d⁰ and d¹⁰ halides and oxides, metallocenes and two carbonyls), ωB97M-V is off by a mean of 0.22 eV (2.3%), which passes the limit of 5% that was set beforehand, as do its trends."], "members": [{"member": "Ir(O2CH)", "note": "The singlet of Ir(O2CH) lies too close to its triplet to be sure of its spin.", "ωB97M-V": 8.66, "PBE0-D3(BJ)": 8.57, "r²SCAN-D4": 8.58, "B2GP-PLYP-D3(BJ)": 8.67, "CCSD(T)": 8.66}, {"member": "Ir(O2CH)2", "ωB97M-V": 8.81, "PBE0-D3(BJ)": 8.65, "r²SCAN-D4": 8.56, "B2GP-PLYP-D3(BJ)": 8.83, "CCSD(T)": 8.85}, {"member": "Ir(O2CH)3", "ωB97M-V": 8.99, "PBE0-D3(BJ)": 8.74, "r²SCAN-D4": 8.48, "B2GP-PLYP-D3(BJ)": 8.83}], "agreement": {"margin": 0.05, "all methods": {"on_each_member's_sign": {"agree": 3, "disagree": 0}, "on_each_pair's_order": {"agree": 0, "disagree": 2, "too_close_to_tell": 1}}, "PBE0-D3(BJ) against ωB97M-V": {"on_each_member's_sign": {"agree": 3, "disagree": 0}, "on_each_pair's_order": {"agree": 3, "disagree": 0}, "mean_difference": -0.167, "mean_absolute_difference_as_percent_of_the_mean_size": 1.9, "mean_absolute_difference_in_changes_between_members_as_percent_of_their_mean_size": 48.5}, "r²SCAN-D4 against ωB97M-V": {"on_each_member's_sign": {"agree": 3, "disagree": 0}, "on_each_pair's_order": {"agree": 0, "disagree": 2, "too_close_to_tell": 1}, "mean_difference": -0.28, "mean_absolute_difference_as_percent_of_the_mean_size": 3.2, "mean_absolute_difference_in_changes_between_members_as_percent_of_their_mean_size": 130.3}, "B2GP-PLYP-D3(BJ) against ωB97M-V": {"on_each_member's_sign": {"agree": 3, "disagree": 0}, "on_each_pair's_order": {"agree": 2, "disagree": 0, "too_close_to_tell": 1}, "mean_difference": -0.0433, "mean_absolute_difference_as_percent_of_the_mean_size": 0.7, "mean_absolute_difference_in_changes_between_members_as_percent_of_their_mean_size": 54.5}, "CCSD(T) against ωB97M-V": {"on_each_member's_sign": {"agree": 2, "disagree": 0}, "on_each_pair's_order": {"agree": 1, "disagree": 0}, "mean_difference": 0.02, "mean_absolute_difference_as_percent_of_the_mean_size": 0.2, "mean_absolute_difference_in_changes_between_members_as_percent_of_their_mean_size": 26.7}}}, {"quantity": "the adiabatic ionisation energy, in eV", "methods_and_checks": ["Single points in PySCF, in a triple-zeta basis with diffuse functions (quadruple zeta for CCSD(T)), on ωB97X-D3(BJ) structures, with a shared spin–orbit shift and, unless the value is vertical, zero-point energy. A member may never have been made. Each ion has the lowest form that any start reached. Other isomers weren't searched for, and may lie lower. The check that follows covers only the members that are marked as within it. On 23 measured adiabatic ionisation energies of transition metals' compounds (small oxides, carbonyls, Cp compounds and three monofluorides), ωB97M-V is off by a mean of 0.22 eV (2.9%), which passes the limit of 5% that was set beforehand, as do its trends."], "members": [{"member": "Ir(O2CH)", "note": "The singlet of Ir(O2CH) lies too close to its triplet to be sure of its spin.", "ωB97M-V": 8.04, "PBE0-D3(BJ)": 8.04, "r²SCAN-D4": 8.1, "B2GP-PLYP-D3(BJ)": 8.09, "CCSD(T)": 8.06}, {"member": "Ir(O2CH)2", "ωB97M-V": 8.72, "PBE0-D3(BJ)": 8.56, "r²SCAN-D4": 8.48, "B2GP-PLYP-D3(BJ)": 8.75, "CCSD(T)": 8.77}, {"member": "Ir(O2CH)3", "ωB97M-V": 8.84, "PBE0-D3(BJ)": 8.59, "r²SCAN-D4": 8.39, "B2GP-PLYP-D3(BJ)": 8.71}], "agreement": {"margin": 0.05, "all methods": {"on_each_member's_sign": {"agree": 3, "disagree": 0}, "on_each_pair's_order": {"agree": 2, "disagree": 1}}, "PBE0-D3(BJ) against ωB97M-V": {"on_each_member's_sign": {"agree": 3, "disagree": 0}, "on_each_pair's_order": {"agree": 2, "disagree": 0, "too_close_to_tell": 1}, "mean_difference": -0.137, "mean_absolute_difference_as_percent_of_the_mean_size": 1.6, "mean_absolute_difference_in_changes_between_members_as_percent_of_their_mean_size": 31.2}, "r²SCAN-D4 against ωB97M-V": {"on_each_member's_sign": {"agree": 3, "disagree": 0}, "on_each_pair's_order": {"agree": 2, "disagree": 1}, "mean_difference": -0.21, "mean_absolute_difference_as_percent_of_the_mean_size": 2.9, "mean_absolute_difference_in_changes_between_members_as_percent_of_their_mean_size": 63.7}, "B2GP-PLYP-D3(BJ) against ωB97M-V": {"on_each_member's_sign": {"agree": 3, "disagree": 0}, "on_each_pair's_order": {"agree": 2, "disagree": 0, "too_close_to_tell": 1}, "mean_difference": -0.0167, "mean_absolute_difference_as_percent_of_the_mean_size": 0.8, "mean_absolute_difference_in_changes_between_members_as_percent_of_their_mean_size": 22.5}, "CCSD(T) against ωB97M-V": {"on_each_member's_sign": {"agree": 2, "disagree": 0}, "on_each_pair's_order": {"agree": 1, "disagree": 0}, "mean_difference": 0.035, "mean_absolute_difference_as_percent_of_the_mean_size": 0.4, "mean_absolute_difference_in_changes_between_members_as_percent_of_their_mean_size": 4.4}}}, {"quantity": "the adiabatic electron affinity, in eV", "methods_and_checks": ["Single points in PySCF, in a triple-zeta basis with diffuse functions (quadruple zeta for CCSD(T)), on ωB97X-D3(BJ) structures, with a shared spin–orbit shift and, unless the value is vertical, zero-point energy. A member may never have been made. Each ion has the lowest form that any start reached. Other isomers weren't searched for, and may lie lower. The check that follows covers only the members that are marked as within it. On 36 measured adiabatic electron affinities of transition metals' compounds (mostly oxides and carbonyls, with only two halides), ωB97M-V is off by a mean of 0.20 eV (9.8%), which passes the limit of 12% that was set beforehand, as do its trends."], "members": [{"member": "Ir(O2CH)", "note": "Ir(O2CH)⁻ has 1 stretched or broken Ir–O bond (4.04 Å). So this value isn't comparable with an intact ion's. The methods disagree on the spin of Ir(O2CH)⁻: the quartet is lower in r²SCAN-D4 and B2GP-PLYP-D3(BJ), by up to 0.05 eV. The relaxed Ir(O2CH)⁻ is taken as the doublet in every method. The singlet of Ir(O2CH) lies too close to its triplet to be sure of its spin. Its own record has more doubts.", "ωB97M-V": 1.9, "PBE0-D3(BJ)": 2.01, "r²SCAN-D4": 2.07, "B2GP-PLYP-D3(BJ)": 2.01, "CCSD(T)": 2.11}, {"member": "Ir(O2CH)2", "note": "The triplet of Ir(O2CH)2⁻ lies too close to its singlet to be sure of its spin.", "ωB97M-V": 1.46, "PBE0-D3(BJ)": 1.42, "r²SCAN-D4": 1.42, "B2GP-PLYP-D3(BJ)": 1.59, "CCSD(T)": 1.62}, {"member": "Ir(O2CH)3", "ωB97M-V": 1.89, "PBE0-D3(BJ)": 1.81, "r²SCAN-D4": 1.72, "B2GP-PLYP-D3(BJ)": 1.87}], "agreement": {"margin": 0.05, "all methods": {"on_each_member's_sign": {"agree": 3, "disagree": 0}, "on_each_pair's_order": {"agree": 2, "disagree": 0, "too_close_to_tell": 1}}, "PBE0-D3(BJ) against ωB97M-V": {"on_each_member's_sign": {"agree": 3, "disagree": 0}, "on_each_pair's_order": {"agree": 2, "disagree": 0, "too_close_to_tell": 1}, "mean_difference": -0.00333, "mean_absolute_difference_as_percent_of_the_mean_size": 4.4, "mean_absolute_difference_in_changes_between_members_as_percent_of_their_mean_size": 43.2}, "r²SCAN-D4 against ωB97M-V": {"on_each_member's_sign": {"agree": 3, "disagree": 0}, "on_each_pair's_order": {"agree": 2, "disagree": 0, "too_close_to_tell": 1}, "mean_difference": -0.0133, "mean_absolute_difference_as_percent_of_the_mean_size": 7.2, "mean_absolute_difference_in_changes_between_members_as_percent_of_their_mean_size": 77.3}, "B2GP-PLYP-D3(BJ) against ωB97M-V": {"on_each_member's_sign": {"agree": 3, "disagree": 0}, "on_each_pair's_order": {"agree": 2, "disagree": 0, "too_close_to_tell": 1}, "mean_difference": 0.0733, "mean_absolute_difference_as_percent_of_the_mean_size": 5.0, "mean_absolute_difference_in_changes_between_members_as_percent_of_their_mean_size": 34.1}, "CCSD(T) against ωB97M-V": {"on_each_member's_sign": {"agree": 2, "disagree": 0}, "on_each_pair's_order": {"agree": 1, "disagree": 0}, "mean_difference": 0.185, "mean_absolute_difference_as_percent_of_the_mean_size": 11.0, "mean_absolute_difference_in_changes_between_members_as_percent_of_their_mean_size": 11.4}}}, {"quantity": "the peak of the total cross section for ionisation by electrons, in Å²", "methods_and_checks": ["The binary-encounter-Bethe (BEB) model, on PySCF's Hartree–Fock orbitals with its threshold moved to DFT's ionisation energy, or on G₀W₀'s levels from ωB97X-D3(BJ). Both have core potentials beyond Ne. On 1 measured peak cross section of a transition metal's compound, BEB on Hartree–Fock's levels is off by 0.30 Å² (2.0%), but that is too few to judge."], "members": [{"member": "Ir(O2CH)", "note": "The singlet of Ir(O2CH) lies too close to its triplet to be sure of its spin.", "BEB on Hartree–Fock's levels": 10.9, "BEB on G₀W₀'s levels": 13.1}, {"member": "Ir(O2CH)2", "BEB on Hartree–Fock's levels": 13.8, "BEB on G₀W₀'s levels": 16.9}, {"member": "Ir(O2CH)3", "BEB on Hartree–Fock's levels": 17.8, "BEB on G₀W₀'s levels": 21.8}], "agreement": {"BEB on G₀W₀'s levels against BEB on Hartree–Fock's levels": {"on_each_member's_sign": {"agree": 3, "disagree": 0}, "on_each_pair's_order": {"agree": 3, "disagree": 0}, "mean_difference": 3.1, "mean_absolute_difference_as_percent_of_the_mean_size": 21.9, "mean_absolute_difference_in_changes_between_members_as_percent_of_their_mean_size": 26.1}}}, {"quantity": "the mean static electronic polarisability, in Å³", "methods_and_checks": ["ωB97M-V without its VV10 term, in PySCF, with all electrons in x2c-TZVPPall and diffuse functions. The polarisability is the electronic part alone, from the dipole in small static fields. The check that follows covers only the members that are marked as within it. On 16 measured polarisabilities (of hydrides, halides, three metallocenes and OsO4), ωB97M-V is off by a mean of 0.31 Å³ (3.6%), which passes the limit of 6% that was set beforehand, as do its trends."], "members": [{"member": "Ir(O2CH)", "note": "The singlet of Ir(O2CH) lies too close to its triplet to be sure of its spin.", "ωB97M-V": 8.35}, {"member": "Ir(O2CH)2", "ωB97M-V": 10.3}, {"member": "Ir(O2CH)3", "ωB97M-V": 12.8}]}]}